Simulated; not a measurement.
{"formula": "BaAgF6", "space_group": "P-1", "property": "band gap", "method": {"name": "HSE06, without phonons or spin–orbit coupling", "program": "dft", "known_error": "We have no test on such magnets, and in our tests on 44 magnetic insulators of 3d metals HSE06 missed the measured gap by 0.7 eV on average."}, "notes": ["Whether the gap is direct is judged in the zone of the magnetic cell, which is twice as large as the crystal's primitive cell and folds its bands.", "The remaining notes are on the crystal's structure and ground state.", "r²SCAN can choose the wrong magnetic order, or give one to a crystal that really has none."], "structure": {"cell": {"a": 4.713, "b": 5.075, "c": 4.982, "alpha": 96.56, "beta": 98.29, "gamma": 98.62}, "sites": [["Ag", "1d", 0.5, 0, 0], ["Ba", "1g", 0, 0.5, 0.5], ["F", "2i", 0.1587, 0.7696, 0.0613], ["F", "2i", 0.269, 0.0593, 0.6672], ["F", "2i", 0.433, 0.3439, 0.2427]], "relaxed_in": "r²SCAN", "starting_structure": "a calculated one from the Alexandria database"}, "values": {"band_gap_eV": 2.19, "gap_type": "indirect", "least_direct_gap_eV": 2.26, "sizes_of_the_largest_moments_within_atomic_spheres_μB": {"Ag": 0.38, "F": 0.23}}, "ground_state": {"method": "r²SCAN", "program": "dft", "energy_above_hull_meV_per_atom": 0, "band_gap_eV": 0.72, "magnetic_order": "antiferromagnetic"}, "run_times": {"this_property": ["HSE06 single point with band energies (16 atoms, 32 k-points, bands at 8 k-points, spin-polarised): 30 s on 16 vCPUs (AMD EPYC)."]}}